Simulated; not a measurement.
{"case": "S in place of Si at the interface of GaP on Si(001)", "method": "The results below are calculated by density functional theory, and not measured. Each follows the name of its functional. The learned potential PET-MAD relaxed 135 starting structures. From its lowest, undistorted sites and displacements of the best, r²SCAN in our DFT code (PAW, 500 eV, Gaussian smearing of 0.1 eV) relaxed 17 to 0.02 eV/Å on a shifted 3×3 k-mesh, and gave the listed sites' values on 7×7. The cell keeps the clean superlattice's size. HSE06, also in our DFT code, ran on the whole cell at r²SCAN's structures. Its value is its difference from r²SCAN on 3×3, added to r²SCAN's. Taking that on 2×2 instead moves the energies and shifts that are given by up to 0.01 eV. Band edges are the bulk crystal's in the same functional, placed in the cell by the potential at its atoms. For the lower density, only each region's lowest site, and any undistorted rival of a distorted one, were relaxed again by r²SCAN in a wider cell, with spin where they had it and values on 4×4. The meshes leave a change of under about 0.03 eV between the densities unresolved. A site has spin only where a moment is given. Nothing has spin–orbit coupling.", "check_against_measurements": "Eight partition energies, of B, P and As between Si or Ge and SiGe and of Be and Zn at junctions on GaAs and InP, were compared with values worked out from measured concentrations, after scaling to the measured alloy where that differed. r²SCAN had the preferred side right in all eight and missed them by 0.05 eV (root mean square), and HSE06 by 0.07 eV, against 0.12 eV for guessing no preference. Arsenic was tested only against Ge, and the values on Si are means over two ordered alloys, of which that with 25% Ge gave P no preference. No measurement tested the segregation energies to the interface itself, the shifts, the offsets, any interstitial, any other dopant or host, or any other sort of junction.", "numerical_checks": "In 13 cases at such junctions, r²SCAN single points in VASP came within 0.02 eV of our DFT code's for one segregation energy each and any shift, and a finer k-mesh moved those by up to 0.02 eV. A longer search found no lower site for that energy. In eight more, with Li, Na, Cu, Br, Tl, Pb, Sc and Cd, r²SCAN in VASP came within 0.03 eV.", "limits": "This is one ordered interface at 0 K, with one dopant atom in each cell. It has no steps, dislocations, vacancies, clusters or second phases, which can dominate a real sample, and nothing tests whether so much of the dopant would dissolve.", "interface": "Calculated figures here are r²SCAN's, unless another method is named. The cell is a coherent (001) superlattice of 27 Å of Si and 27 Å of GaP, in the diamond and zinc-blende structures, at r²SCAN's lattice constant of Si (a = 5.444 Å). The GaP is compressed by 0.1% in the plane. Each interface has one plane of Si and Ga in a chequered pattern, between a plane of Si and one of P, which keeps it neutral. The atoms and the period were relaxed in r²SCAN from the ideal lattice's sites. No other arrangement was tried, and there are no dislocations.", "definitions": "The segregation energy is that of the cell with S on the lowest site found at the interface, less that with it on the lowest found in one side's interior, both in place of Si. It is negative where the dopant prefers the interface, which reaches from about 3.4 Å under the boundary to 3.4 Å over it. The boundary is the height at which Si, below, meets GaP. The energies in sites count from that lowest site at the interface. Every cell is neutral and has one dopant, so in an interior too the dopants form a sheet. Its carriers can pass to the other side, 1 to 2 nm away, so that reference isn't a bulk crystal's at a set Fermi level. The shift is the rise that the dopant gives to the bands of GaP against those of Si, from the electrostatic potential at each side's deep atoms, followed along its slope to the boundary. Only one of the cell's two interfaces is doped. An offset is the edge of GaP less that of Si. S was also tried as an interstitial, with DFT only where the potential put that near the lowest. Sites that replace different atoms are compared at the chemical potentials that the crystals Si and GaP set. It wasn't tried in place of Ga or P, where it may lie lower.", "warnings": ["Some of these results are doubtful; see the notes after them."], "dopant_density_in_1e14_per_cm2": 1.69, "segregation_energy_eV": {"from the interior of Si": {"r2SCAN": -0.25, "HSE06": -0.34}}, "band_offset_shift_eV": {"r2SCAN": null, "HSE06": null}, "lowest_site_at_the_interface": {"relaxed_in": "r2SCAN", "place": "the second atomic layer of Si", "sort": "in place of Si", "height_over_the_boundary_A": -1.7, "neighbours": "2 Si at 2.30 to 2.31 Å and 1 Ga at 2.48 Å", "replaces_atom": 73}, "band_offsets_eV": {"r2SCAN": {"clean": {"valence": -0.71, "conduction": 0.36}}, "HSE06": {"clean": {"valence": -0.76, "conduction": 0.32}}}, "at_a_lower_density_in_r2SCAN": {"dopant_density_in_1e14_per_cm2": 0.84, "segregation_energy_eV": {"from the interior of Si": -0.3}, "band_offset_shift_eV": null, "neighbours_at_the_interface": "3 Si at 2.31 to 2.76 Å and 1 Ga at 2.44 Å"}, "sites": [{"relaxed_in": "r2SCAN", "place": "the interior of Si", "sort": "in place of Si", "height_over_the_boundary_A": -15.0, "neighbours": "4 Si at 2.46 to 2.47 Å", "replaces_atom": 33, "counts_as_the_interface": false, "energy_eV": {"r2SCAN": 0.25, "HSE06": 0.34}}, {"relaxed_in": "r2SCAN", "place": "the seventh atomic layer of Si", "sort": "in place of Si", "height_over_the_boundary_A": -8.1, "neighbours": "4 Si at 2.47 Å", "replaces_atom": 53, "counts_as_the_interface": false, "energy_eV": {"r2SCAN": 0.25}}, {"relaxed_in": "r2SCAN", "place": "the third atomic layer of Si", "sort": "in place of Si", "height_over_the_boundary_A": -2.7, "neighbours": "4 Si at 2.44 to 2.49 Å", "replaces_atom": 69, "counts_as_the_interface": true, "energy_eV": {"r2SCAN": 0.38}, "band_offset_shift_eV": {"r2SCAN": null}}, {"relaxed_in": "r2SCAN", "place": "the second atomic layer of Si", "sort": "in place of Si", "height_over_the_boundary_A": -1.7, "neighbours": "2 Si at 2.30 to 2.31 Å and 1 Ga at 2.48 Å", "replaces_atom": 73, "counts_as_the_interface": true, "energy_eV": {"r2SCAN": 0.0, "HSE06": 0.0}, "band_offset_shift_eV": {"r2SCAN": null, "HSE06": null}}], "change_in_an_electrons_potential_energy": {"about": "In r²SCAN, with the dopant on that lowest site: the median over the other atoms in slices of 4 Å, against the deep atoms of Si.", "height_over_the_boundary_A": [-25, -22, -18, -14, -10, -5, -2, 2, 5, 10, 14, 18, 22, 26], "eV": [0.04, 0.03, 0.01, 0.0, -0.02, -0.09, -0.16, 0.08, 0.09, 0.09, 0.08, 0.07, 0.05, 0.04]}, "why_null": ["For r²SCAN's shift, HSE06's shift, the lower density's shift and a shift in sites: the doped cell has a partly filled band or bent bands, so that the shift depends on where it's read."], "structures": {"about": "Cartesian positions in Å, both relaxed in r²SCAN. The doped one has the lowest site at the interface, and began from PET-MAD's relaxed structure. Atoms count from 1.", "cell": [[7.6995, 0.0, 0.0], [0.0, 7.6995, 0.0], [0.0, 0.0, 54.4692]], "boundary_z": 26.53, "clean": ["Si 1.954 0.000 0.697", "Si 5.804 3.850 0.697", "Si 5.744 0.000 0.697", "Si 1.895 3.850 0.697", "Si 1.924 1.925 2.053", "Si 5.774 5.775 2.053", "Si 1.924 5.775 2.053", "Si 5.774 1.925 2.053", "Si 3.849 1.946 3.414", "Si -0.001 5.796 3.414", "Si 3.849 5.754 3.414", "Si -0.001 1.904 3.415", "Si -0.001 0.000 4.793", "Si 3.849 3.850 4.792", "Si 3.849 0.000 4.757", "Si -0.001 3.850 4.757", "Si 1.932 0.000 6.136", "Si 5.782 3.850 6.136", "Si 5.766 0.000 6.136", "Si 1.917 3.850 6.136", "Si 1.924 1.925 7.497", "Si 5.774 5.775 7.497", "Si 1.924 5.775 7.497", "Si 5.774 1.925 7.497", "Si 3.849 1.928 8.858", "Si -0.001 5.778 8.858", "Si 3.849 5.772 8.858", "Si -0.001 1.922 8.857", "Si -0.001 0.000 10.221", "Si 3.849 3.850 10.221", "Si 3.849 0.000 10.216", "Si -0.001 3.850 10.216", "Si 1.925 0.000 11.580", "Si 5.775 3.850 11.580", "Si 5.773 0.000 11.580", "Si 1.923 3.850 11.580", "Si 1.924 1.925 12.941", "Si 5.774 5.775 12.941", "Si 1.924 5.775 12.941", "Si 5.774 1.925 12.941", "Si 3.849 1.924 14.302", "Si -0.001 5.774 14.302", "Si 3.849 5.775 14.302", "Si -0.001 1.926 14.302", "Si -0.001 0.000 15.661", "Si 3.849 3.850 15.661", "Si 3.848 0.000 15.665", "Si -0.001 3.850 15.665", "Si 1.921 0.000 17.024", "Si 5.771 3.850 17.024", "Si 5.776 0.000 17.024", "Si 1.927 3.850 17.024", "Si 1.924 1.925 18.385", "Si 5.774 5.775 18.385", "Si 1.924 5.775 18.385", "Si 5.773 1.925 18.385", "Si 3.849 1.917 19.746", "Si -0.001 5.767 19.746", "Si 3.849 5.783 19.746", "Si -0.001 1.933 19.746", "Si -0.001 0.000 21.089", "Si 3.849 3.850 21.089", "Si 3.849 0.000 21.125", "Si -0.001 3.850 21.125", "Si 1.903 0.000 22.467", "Si 5.753 3.850 22.467", "Si 5.795 0.000 22.467", "Si 1.945 3.850 22.467", "Si 1.924 1.925 23.829", "Si 5.774 5.774 23.829", "Si 1.924 5.775 23.829", "Si 5.774 1.925 23.829", "Si 3.849 1.894 25.184", "Si 0.000 5.745 25.184", "Si 3.849 5.803 25.184", "Si -0.001 1.954 25.185", "Ga -0.001 0.000 26.506", "Ga 3.849 3.849 26.506", "Si 3.849 -0.001 26.549", "Si 0.000 3.850 26.549", "P 1.971 0.000 27.891", "P 5.821 3.850 27.890", "P 5.727 0.000 27.891", "P 1.877 3.849 27.891", "Ga 1.924 1.924 29.258", "Ga 5.774 5.775 29.259", "Ga 1.925 5.774 29.259", "Ga 5.774 1.925 29.258", "P 3.849 1.945 30.623", "P 0.000 5.795 30.623", "P 3.850 5.754 30.623", "P -0.001 1.904 30.623", "Ga 0.000 0.000 32.006", "Ga 3.849 3.850 32.006", "Ga 3.849 0.000 31.971", "Ga 0.000 3.850 31.971", "P 1.932 0.000 33.353", "P 5.782 3.850 33.353", "P 5.767 0.000 33.353", "P 1.917 3.850 33.353", "Ga 1.925 1.925 34.718", "Ga 5.774 5.775 34.718", "Ga 1.925 5.775 34.718", "Ga 5.774 1.925 34.718", "P 3.850 1.927 36.082", "P 0.000 5.777 36.082", "P 3.849 5.773 36.082", "P 0.000 1.923 36.082", "Ga 0.000 0.000 37.448", "Ga 3.849 3.850 37.448", "Ga 3.850 0.000 37.445", "Ga 0.000 3.850 37.445", "P 1.925 0.000 38.811", "P 5.775 3.850 38.811", "P 5.774 0.000 38.811", "P 1.924 3.850 38.811", "Ga 1.924 1.925 40.176", "Ga 5.774 5.775 40.176", "Ga 1.924 5.775 40.176", "Ga 5.774 1.925 40.176", "P 3.849 1.925 41.540", "P 0.000 5.774 41.540", "P 3.849 5.775 41.540", "P 0.000 1.926 41.540", "Ga -0.001 0.000 42.903", "Ga 3.849 3.850 42.903", "Ga 3.849 0.000 42.906", "Ga 0.000 3.850 42.906", "P 1.922 0.000 44.269", "P 5.772 3.850 44.269", "P 5.776 0.000 44.269", "P 1.926 3.850 44.269", "Ga 1.924 1.925 45.634", "Ga 5.774 5.775 45.634", "Ga 1.924 5.775 45.634", "Ga 5.774 1.925 45.634", "P 3.849 1.918 46.998", "P -0.001 5.767 46.998", "P 3.849 5.783 46.998", "P -0.001 1.933 46.998", "Ga 0.000 0.000 48.345", "Ga 3.849 3.850 48.345", "Ga 3.849 0.000 48.380", "Ga -0.001 3.850 48.380", "P 1.904 0.000 49.728", "P 5.753 3.850 49.728", "P 5.794 0.000 49.728", "P 1.945 3.850 49.728", "Ga 1.924 1.925 51.093", "Ga 5.774 5.775 51.093", "Ga 1.924 5.775 51.093", "Ga 5.774 1.925 51.092", "P 3.849 1.878 52.460", "P -0.001 5.728 52.461", "P 3.849 5.822 52.461", "P -0.001 1.972 52.460", "Ga -0.001 0.001 53.845", "Ga 3.849 3.850 53.845", "Si 3.849 0.000 53.802", "Si -0.001 3.850 53.802"], "doped": ["Si 2.042 0.047 0.725", "Si 5.892 3.897 0.725", "Si 5.833 0.047 0.725", "Si 1.983 3.897 0.725", "Si 2.012 1.976 2.079", "Si 5.862 5.825 2.079", "Si 2.012 5.825 2.079", "Si 5.862 1.976 2.079", "Si 3.937 2.008 3.438", "Si 0.087 5.857 3.438", "Si 3.937 5.815 3.438", "Si 0.087 1.965 3.438", "Si 0.087 0.065 4.814", "Si 3.937 3.914 4.815", "Si 3.937 0.065 4.778", "Si 0.087 3.915 4.779", "Si 2.020 0.076 6.155", "Si 5.870 3.925 6.156", "Si 5.854 0.076 6.155", "Si 2.004 3.925 6.156", "Si 2.012 2.004 7.515", "Si 5.862 5.854 7.514", "Si 2.012 5.854 7.514", "Si 5.862 2.004 7.515", "Si 3.937 2.017 8.874", "Si 0.087 5.869 8.872", "Si 3.937 5.862 8.873", "Si 0.087 2.012 8.874", "Si 0.087 0.093 10.235", "Si 3.937 3.943 10.234", "Si 3.937 0.093 10.231", "Si 0.087 3.944 10.228", "Si 2.013 0.103 11.593", "Si 5.863 3.955 11.590", "Si 5.861 0.103 11.593", "Si 2.010 3.955 11.590", "Si 2.011 2.034 12.948", "Si 5.862 5.881 12.952", "Si 2.012 5.881 12.952", "Si 5.863 2.034 12.948", "Si 3.937 2.048 14.304", "Si 0.087 5.889 14.313", "Si 3.937 5.893 14.312", "Si 0.087 2.043 14.308", "Si 0.087 0.121 15.665", "Si 3.937 3.971 15.671", "Si 3.937 0.128 15.663", "Si 0.087 3.967 15.674", "Si 2.013 0.136 17.021", "Si 5.860 3.978 17.033", "Si 5.861 0.136 17.021", "Si 2.014 3.978 17.034", "Si 2.012 2.054 18.395", "Si 5.859 5.916 18.377", "Si 2.015 5.916 18.377", "Si 5.862 2.054 18.395", "Si 3.937 2.044 19.756", "Si 0.087 5.940 19.725", "Si 3.937 5.913 19.738", "Si 0.087 2.079 19.758", "Si 0.087 0.153 21.115", "Si 3.937 3.986 21.087", "Si 3.937 0.119 21.128", "Si 0.087 4.030 21.088", "Si 2.003 0.119 22.486", "Si 5.858 4.040 22.439", "Si 5.871 0.120 22.487", "Si 2.016 4.040 22.439", "Si 1.955 2.108 23.733", "Si 5.859 5.905 23.878", "Si 2.016 5.905 23.878", "Si 5.918 2.109 23.735", "S 3.939 2.089 24.907", "Si 0.088 5.802 25.230", "Si 3.938 5.929 25.244", "Si 0.088 1.988 25.227", "Ga 0.089 0.017 26.600", "Ga 3.939 3.963 26.534", "Si 3.939 -0.021 26.791", "Si 0.089 3.873 26.579", "P 2.037 -0.118 28.018", "P 5.900 3.756 27.910", "P 5.840 -0.121 28.018", "P 1.977 3.758 27.910", "Ga 2.006 1.833 29.326", "Ga 5.890 5.659 29.355", "Ga 1.986 5.661 29.354", "Ga 5.872 1.830 29.326", "P 3.939 1.884 30.680", "P 0.088 5.652 30.751", "P 3.938 5.672 30.682", "P 0.089 1.834 30.701", "Ga 0.089 -0.092 32.068", "Ga 3.938 3.778 32.079", "Ga 3.938 -0.072 32.023", "Ga 0.088 3.741 32.097", "P 2.024 -0.070 33.412", "P 5.858 3.769 33.442", "P 5.853 -0.070 33.412", "P 2.018 3.769 33.442", "Ga 2.021 1.846 34.794", "Ga 5.860 5.709 34.784", "Ga 2.016 5.709 34.784", "Ga 5.855 1.846 34.794", "P 3.938 1.858 36.161", "P 0.088 5.722 36.144", "P 3.938 5.717 36.150", "P 0.088 1.861 36.147", "Ga 0.088 -0.056 37.513", "Ga 3.938 3.794 37.511", "Ga 3.938 -0.061 37.520", "Ga 0.088 3.795 37.503", "P 2.011 -0.046 38.877", "P 5.864 3.806 38.871", "P 5.864 -0.046 38.877", "P 2.011 3.806 38.871", "Ga 2.012 1.885 40.234", "Ga 5.864 5.732 40.236", "Ga 2.011 5.732 40.236", "Ga 5.863 1.885 40.234", "P 3.938 1.896 41.595", "P 0.088 5.744 41.599", "P 3.938 5.746 41.596", "P 0.088 1.897 41.597", "Ga 0.088 -0.025 42.956", "Ga 3.937 3.824 42.957", "Ga 3.937 -0.025 42.958", "Ga 0.088 3.824 42.962", "P 2.011 -0.013 44.319", "P 5.860 3.836 44.320", "P 5.864 -0.013 44.319", "P 2.015 3.836 44.320", "Ga 2.013 1.915 45.681", "Ga 5.862 5.765 45.681", "Ga 2.013 5.765 45.681", "Ga 5.862 1.915 45.681", "P 3.937 1.919 47.043", "P 0.087 5.770 47.042", "P 3.937 5.785 47.043", "P 0.087 1.935 47.043", "Ga 0.087 0.006 48.386", "Ga 3.937 3.856 48.386", "Ga 3.937 0.006 48.422", "Ga 0.087 3.856 48.422", "P 1.991 0.018 49.767", "P 5.841 3.868 49.766", "P 5.883 0.018 49.767", "P 2.033 3.868 49.766", "Ga 2.012 1.947 51.128", "Ga 5.862 5.797 51.128", "Ga 2.012 5.797 51.128", "Ga 5.862 1.947 51.128", "P 3.937 1.912 52.492", "P 0.087 5.761 52.492", "P 3.937 5.855 52.493", "P 0.087 2.006 52.493", "Ga 0.087 0.037 53.874", "Ga 3.937 3.887 53.874", "Si 3.937 0.038 53.831", "Si 0.087 3.887 53.831"]}, "notes_on_the_results": {"warnings": ["A form of the main sites' sort that r²SCAN puts up to 0.4 eV lower was set aside, in which an atom beside S bonds to one beside its copy in the next cell. Where such forms were tried in a wider cell of bulk-like Si, they didn't survive."]}, "run_times": ["r²SCAN relaxation in our DFT code, 21 runs (160 to 320 atoms): 74 to 429 s each on 16 vCPUs (AMD EPYC).", "search of the dopant's sites with the learned potential PET-MAD (160 atoms): 500 s on 16 vCPUs (AMD EPYC).", "r²SCAN single point in our DFT code, 16 runs (2 to 160 atoms): 4 to 495 s each on 16 vCPUs (AMD EPYC, Intel Xeon).", "run in our DFT code that needed a larger machine (160 atoms): 222 s on 16 vCPUs (AMD EPYC).", "HSE06 single point in our DFT code (160 atoms): 172 s on 60 vCPUs (Intel Xeon).", "HSE06 single point in our DFT code, 2 runs (160 atoms): 194 to 196 s each on 32 vCPUs (AMD EPYC).", "HSE06 single point in our DFT code, 3 runs (160 atoms): 110 to 164 s each on 16 vCPUs (AMD EPYC).", "r²SCAN single point in our DFT code (320 atoms): 264 s on 60 vCPUs (Intel Xeon).", "r²SCAN single point in our DFT code, 2 runs (320 atoms): 394 to 503 s each on 32 vCPUs (AMD EPYC).", "r²SCAN band edges of a bulk crystal in our DFT code, 4 runs (2 atoms): 4 to 9 s each on 16 vCPUs (AMD EPYC).", "HSE06 band edges of a bulk crystal in our DFT code, 2 runs (2 atoms): 6 to 13 s each on 16 vCPUs (AMD EPYC)."]}